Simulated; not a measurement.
{"formula": "Au", "space_group": "I4/mmm", "property": "plasma frequency and Fermi velocity", "method": {"name": "r²SCAN", "program": "The DFT code and BoltzTraP2 26.3.1", "known_error": "In our tests on 28 metals, its plasma frequencies missed the measured ones by 13% in the median and were mostly too high, most of all in the magnets Fe and FeSn, at 1.7 and 2.6 times the measured."}, "notes": ["BoltzTraP2 interpolated the bands from 936 irreducible k-points. The sums over the Fermi surface are at 300 K, without spin–orbit coupling. The plasma frequency is Drude's, unscreened. All electrons are taken to have one mean free path λ, which isn't calculated. Correlations that make electrons heavier are left out."], "caution": "The crystal's structure or ground state is in some doubt; see the notes after the results.", "structure": {"cell": {"a": 3.505, "c": 2.885}, "sites": [["Au", "2a", 0, 0, 0]], "relaxed_in": "r²SCAN", "starting_structure": "a calculated one from the Open Quantum Materials Database"}, "values": {"plasma_frequency_eV": 9.22, "rms_fermi_velocity_1e5_m_per_s": 14.8, "resistivity_times_mean_free_path_1e-16_ohm_m2": 8.54, "lowest_plasma_frequency_eV": 9.1, "highest_plasma_frequency_eV": 9.46, "resistivity_times_mean_free_path_along_best_axis_1e-16_ohm_m2": 7.97, "resistivity_times_mean_free_path_along_worst_axis_1e-16_ohm_m2": 8.85}, "measured": ["Measured on Au (Fm-3m): plasma energy 9.1 eV (Drude plasma energy).", "Measured on Au (Fm-3m): plasma energy 9 eV.", "Measured on Au (Fm-3m): plasma energy 9.03 eV."], "ground_state": {"method": "r²SCAN", "program": "dft", "energy_above_hull_meV_per_atom": 9, "magnetic_order": "none"}, "notes_on_the_results": {"notes": ["The plasma frequency is 9.10 eV in the ab plane and 9.46 along c, with a root mean square of 9.22. On their own k-mesh, these sums have 0.26 states per eV and atom at the Fermi level.", "The resistivity times λ is 8.85 × 10⁻¹⁶ Ω m² in the ab plane and 7.97 along c, with a harmonic mean of 8.54.", "The remaining notes are on the crystal's structure and ground state.", "Another structure of this formula, one from the Materials Project in space group Fm-3m, lies 9 meV per atom below the crystal."]}, "run_times": {"this_property": ["r²SCAN single point with band energies, 3 runs (1 atom, 14×14×14 k-mesh): from 5 s (bands at 349 k-points) to 9 s (bands at 936 k-points) on 4 vCPUs (AMD EPYC), summing to 19 s.", "BoltzTraP2, band interpolation and Boltzmann transport, 2 runs (1 atom, 1 band): 4 s (349 irreducible k-points) and 7 s (936 irreducible k-points) on 4 vCPUs (AMD EPYC).", "Together these used 2.0 vCPU-minutes."]}}